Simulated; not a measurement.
{"film": "amorphous Ga–Zn oxide (Ga:Zn = 1:5)", "defect": "one added H", "method": "Plane-wave PAW DFT in VASP 6.6.1, with the potentials In_d, Ga_d_GW, Zn, O and H, at 450 eV, in a periodic amorphous cell of about 72 metal atoms, made self-consistent at the one k-point (¼, ¼, ¼). Each run begins with a rough one in PBEsol, which in a charged cell gives a BRMIX warning, as it starts from neutral atoms. Every run is a single point at a structure that r²SCAN relaxed in our DFT code, in a cell that a learned potential had quenched. A defect's structure is a minimum from a search about one site. It needn't be the lowest there, nor its charge the stable one. The cell has one defect for about 100 O, and a uniform background cancels any charge. Its O are matched to the perfect film's by the least movement, which also names any vacant site, and a distance from the defect is from the nearest of that site and its H. r²SCAN and LAK are meta-GGAs, and HSE06 is a screened hybrid. A shift is a core electron's binding energy, as XPS sees it, less its element's mean in the perfect cell. An initial-state shift has no hole, and is that of the depth of r²SCAN's 1s level, for the metals too. A shift with the hole comes from the cost in total energy of taking an electron from one atom's O 1s, In 3d, Ga 2p or Zn 2p shell and out of the cell, while the valence electrons relax, without spin, and the atoms and the other core electrons are held. That cost less the 1s level's depth is set against its mean over eight O, or two atoms of that metal, drawn at random from the perfect cell, and the difference is added to the initial-state shift. A defect's cell is aligned with the perfect one on the levels of the half of the atoms that lie furthest from the defect. The atoms described are any hydroxyl's O, the nearest metal to any H on metal and, where electrons are trapped, the nearby metal or pair of metals whose spheres gain most s electrons in r²SCAN. Beside an H, those must also match the metals that hold the electrons in our DFT code. If that leaves no O or no metal, the most changed one is added, which is that within 4 Å whose 1s level the defect moves most, up or down. In, Ga and Zn count as bonded to O within 2.65, 2.35 and 2.5 Å, and to H within 2.45, 2.2 and 2.25, and H to O within 1.3.", "film's_making": "The film is modelled by 7 cubic, periodic and stoichiometric cells of 150 atoms, with no surface and no hydrogen of their own. A learned potential cooled each from a melt, at 30 K/ps from 1,900 to 700 K, at no pressure. Most compositions were cooled more slowly, but those like this one then tend to crystallise. 1 more of this film's cells was dropped for beginning to crystallise. r²SCAN relaxed the cells to zero pressure, though a cube keeps a shear stress of about 1 GPa, and aged them: it put a vacancy (neutral, and +2) or a proton at each O, or a hydride beside each metal atom, relaxed, undid that and relaxed again, and kept any form that was over 0.04 eV lower with no O–O or metal–metal bond. A wider search can still find lower ones. A sputtered or ALD film isn't made so, and its structure may differ.", "known_errors": "An initial-state shift can have the wrong sign beside a defect: in our first 450 or so defects, r²SCAN's hole added 0.4 to 1.0 eV at a hydroxyl, and took 0.3 to 1.0 eV from a metal with trapped electrons, 0.2 ± 0.1 from a hydride's metal and 0.1 ± 0.2 from an O beside a vacancy. Beside a charged defect that was alone, with no free carriers, the shifts would be roughly 0.2 eV higher for each positive charge and lower for each negative one, which can be 100% of them, and that isn't added. The few drawn atoms leave the zero of the shifts with a hole unsure by about 0.04 eV, or 8% of a shift of 0.5 eV. In five defects' cells, a cutoff of 600 eV or four k-points moved r²SCAN's shifts by at most 0.01 eV, or 2% of their mean size. Between gases, such shifts were within about 5% of those of PySCF with all electrons, though each metal had only two or three gases. No larger cell was tried, and no second code has repeated a film.", "lab_check": "Against hydroxyls' measured O 1s shifts in eight crystalline hydroxides and oxyhydroxides, r²SCAN's were 14% (0.16 eV) off on average, mostly too small, which passes our bar of 25%. LAK's and HSE06's were 12% off. In amorphous InGaZnO₄, ZnGa₂O₄ and ZnAl₂O₄, seven separations of O 1s from a metal's line, less the same in that metal's own oxide, were 92% (0.23 eV) off in r²SCAN, which misses that bar, though the sources themselves scatter by 0.1 to 0.3 eV. The shifts of metal–metal bonds in GaSe and InSe had the right sign and were 33% too small, but are too few for a test. No shift at a vacancy or a hydride was checked.", "series": "XPS shifts: added H atoms in amorphous Ga–Zn oxide (Ga:Zn = 1:5)", "cell": {"name": "cell 2, site 108", "atoms_with_no_defect": "Ga12 Zn60 O78", "side_Å": 12.43, "film's_density_g/cm³": 5.27}, "charge": "−1", "hydrogen_is": "H on metal", "atoms_within_4_Å_of_the_defect_or_described_below,_by_their_numbers_in_this_cell,_xyz_in_Å": "H 150: 0.00 0.00 0.00; Zn 68: -0.09 1.61 -0.32; Zn 69: 0.50 -1.39 -1.00; Zn 27: 1.14 -0.53 1.49; O 118: 1.63 -2.08 0.45; O 124: -0.16 -0.12 2.77; O 108: -1.16 -2.23 -1.22; O 128: -1.98 1.86 -0.93; O 105: 1.15 2.16 -1.64; O 93: 2.11 -0.84 -1.96; O 131: -0.43 2.81 1.18; O 107: 2.68 0.60 1.41; Zn 17: -1.91 -0.77 2.62; Zn 39: -0.26 1.82 2.82; Ga 9: 2.43 0.99 -2.29; Ga 11: -3.34 1.20 0.14; Zn 20: -1.58 -3.18 0.66; O 94: -3.31 0.02 1.50; Zn 43: -1.56 -1.33 -3.05; O 149: -1.49 0.60 -3.43; Zn 52: 3.41 -1.71 -0.38", "about_this_form": ["This form came from a search for H on metal, which usually isn't the lowest at this charge: in r²SCAN a hydroxyl beside a metal–metal bond is often lower."], "atoms": [{"line": "O 1s of atom 124", "is": "the most changed O within 4 Å", "neighbours_(and_how_many_O_each_metal_has)": "Zn at 1.87 Å (4 O), Zn at 1.88 Å (3 O), Zn at 1.94 Å (4 O)", "from_the_defect_Å": 2.78, "in_the_perfect_film": "Zn at 1.92 Å (3 O), Zn at 1.95 Å (4 O), Zn at 2.01 Å (4 O), Zn at 2.20 Å (4 O)", "moved_from_there_Å": 1.12, "initial-state_shift_in_r²SCAN_eV": -0.5, "of_which_the_change_from_the_perfect_film_eV": -0.97, "shift_with_the_hole_eV": {"r²SCAN": -0.52, "LAK": -0.52, "HSE06": -0.56}}, {"line": "Zn 2p of atom 68", "is": "the nearest metal to an H on metal", "neighbours": "O at 1.89, 1.95 and 2.01 Å; H at 1.64 Å; nearest metal Zn at 3.06 Å", "from_the_defect_Å": 1.64, "in_the_perfect_film": "O at 1.89, 1.95, 1.97 and 2.20 Å; nearest metal Zn at 2.83 Å", "moved_from_there_Å": 0.33, "initial-state_shift_in_r²SCAN_eV": 0.21, "of_which_the_change_from_the_perfect_film_eV": 0.04, "shift_with_the_hole_eV": {"r²SCAN": -0.1, "LAK": -0.12, "HSE06": -0.15}}], "other_atoms_within_4_Å": {"columns": "the atom (and its neighbours), its distance from the defect in Å, its initial-state shift in r²SCAN, and the change in that from the perfect film, in eV", "rows": ["Zn 69 (3 O and 1 H, was 3 O) 1.78 0.53 -0.58", "Zn 27 (3 O and 1 H, was 3 O) 1.95 0.10 -0.45", "O 118 (Zn4) 2.68 -0.18 -0.52", "O 108 (Zn4) 2.80 -0.02 -0.30", "O 128 (Ga2Zn) 2.87 0.17 -0.05", "O 105 (GaZn2) 2.95 -0.48 -0.09", "O 93 (GaZn3) 3.00 0.14 -0.24", "O 131 (Zn4) 3.08 -0.09 0.11", "O 107 (Zn3) 3.08 -0.69 -0.18", "Zn 17 (4 O) 3.34 -0.18 -0.42", "Zn 39 (4 O) 3.36 -0.72 -0.38", "Ga 9 (4 O) 3.48 -0.36 0.07", "Ga 11 (4 O) 3.55 0.32 0.07", "Zn 20 (4 O) 3.61 0.17 -0.06", "O 94 (GaZn2) 3.63 -0.11 0.04", "Zn 43 (4 O) 3.68 0.27 0.04", "O 149 (GaZn2) 3.79 -0.24 0.12", "Zn 52 (5 O) 3.84 -0.49 -0.24"]}, "initial-state_shifts_in_r²SCAN_of_the_cell's_78_O": {"mean_change_from_the_perfect_film_of_the_10_within_4_Å_eV": -0.21, "greatest_eV": {"here": 0.68, "at_the_same_sites_in_the_perfect_film": 0.72}, "number_over_+0.8_eV": {"here": 0, "at_the_same_sites_in_the_perfect_film": 0}}, "rough_addition_to_the_shifts_beside_the_defect_if_it_were_alone,_with_no_background_or_free_carriers,_as_a_point_charge_in_the_film's_calculated_static_permittivity_eV": -0.24, "mean_seconds_for_one_hole_on_16_vCPUs,_with_the_last_two_starting_from_r²SCAN's_orbitals": {"the start in PBEsol": 315, "r²SCAN": 324, "LAK": 437, "HSE06": 2500}, "run_times": ["r²SCAN ground state, with core levels and field gradients, in VASP, 2 runs (150 to 151 atoms): 302 to 541 s each on 16 vCPUs (AMD EPYC, Intel Xeon).", "single points with a core hole in r²SCAN, then LAK, then HSE06, in VASP, 2 runs (151 atoms): 3,504 to 3,652 s each on 16 vCPUs (AMD EPYC).", "LAK ground state, with core levels and field gradients, in VASP (151 atoms): 577 s on 16 vCPUs (AMD EPYC).", "HSE06 ground state, with core levels and field gradients, in VASP (151 atoms): 3,161 s on 16 vCPUs (Intel Xeon)."]}